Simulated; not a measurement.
{"formula": "Cu3TiF8", "space_group": "C222", "property": "magnetic ground state among collinear orders", "method": {"name": "r²SCAN+U (U = 1.4 eV on Ti)", "program": "dft", "known_error": "On oxides and halides with a U in our tests, it told rightly whether a magnet has a net moment or is an antiferromagnet in 158 of 184, missed measured ordered moments by 0.3 μB on average, and gave an order to 10 of 11 that really have none. Its competing phases and elements may have used any of our builds. Put on one zero, their energies agreed within 0.13 meV per atom in nine of ten, but about one magnetic run in fifty ended in another state."}, "notes": ["The moments are spins alone, and a site's is that within a sphere whose radius is about 0.4 of its atom's shortest bond.", "A label such as Cu1 counts that element's sites, in the structure's order."], "caution": "Some of these results are doubtful; see the notes after them.", "structure": {"cell": {"a": 5.281, "b": 9.933, "c": 6.311}, "sites": [["Cu", "2a", 0, 0, 0], ["Cu", "4k", 0.25, 0.25, 0.7705], ["Ti", "2d", 0, 0, 0.5], ["F", "4g", 0, 0.195, 0], ["F", "4h", 0, 0.1937, 0.5], ["F", "8l", 0.2429, 0.0192, 0.7136]], "relaxed_in": "r²SCAN+U (U = 1.4 eV on Ti)", "starting_structure": "a calculated one from the Alexandria database"}, "values": {"magnetic_order": "ferromagnetic", "kind_of_order_is_decided_in_this_method": true, "net_moment_μB_per_formula_unit": 1.0, "magnetisation_T": 0.07, "site_moments_μB": {"Cu1": 0.36, "Cu2": 0.29, "Ti": -0.07, "F1": 0.05}, "spin_polarisation_at_fermi_level_percent": -100, "whole_band_gap_of_the_insulating_spin_eV": 1.44, "list_of_orders": [{"order": "parallel spins", "energy_meV_per_magnetic_atom": 0}, {"order": "spins opposed in all of the Cu1–Cu2 pairs at 3.16 Å, none of the Cu2–Cu2 pairs at 3.92 Å and none at 4.32 Å", "energy_meV_per_magnetic_atom": 4.4}, {"order": "spins opposed in none of the Cu1–Cu2 pairs at 3.16 Å, none of the Cu2–Cu2 pairs at 3.92 Å and all at 4.32 Å", "energy_meV_per_magnetic_atom": 9.6}, {"order": "spins opposed in half of the Cu1–Cu2 pairs at 3.16 Å, all of the Cu2–Cu2 pairs at 3.92 Å and all at 4.32 Å", "energy_meV_per_magnetic_atom": 29}]}, "ground_state": {"method": "r²SCAN+U", "program": "dft", "energy_above_hull_meV_per_atom": 148}, "notes_on_the_results": {"notes": ["By their coarse meshes of k-points, the list's energies can be several meV off.", "The polarisation is averaged over about 0.1 eV, and is negative since it favours the minority spin.", "The pairs that F bridges at over 140° are Cu–F–Cu at 3.92 Å (149°) and 4.32 Å (151°).", "This is the lowest state found from 11 collinear starts. The list's distances and energies, per Cu, are from rougher runs with fewer k-points, on the structure relaxed from parallel spins. With the full k-points, and relaxed only where that promised a gain, the best other state lies 4.3 meV per Cu higher. The list leaves out further states, from +10.5 up.", "It is a half-metal, with its gap in the majority spin.", "The crystal comes out as a metal with its U, which suits insulators: a U favours moments, and an order of charges or orbitals that would open a gap can be missed."]}}